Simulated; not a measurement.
{"formula": "VSi2", "space_group": "P6_422", "property": "sound speeds, the Debye temperature, and rough estimates of the thermal conductivity", "method": {"name": "Christoffel's equation for sound, starting from the crystal as relaxed in rVV10", "program": "VASP 6.6.1", "run_in": "rVV10", "by_quantity": ["Debye temperature, longitudinal speed of sound, transverse speed of sound: rVV10, from the elastic constants"], "in_general": "The elastic constants, from strained cells in the ground state's own method, give the speeds and the Debye temperature. Cahill's model gives the conductivity of a glass, and Slack's formula a rough one for the crystal, with no scattering calculated and the anharmonicity guessed from Poisson's ratio. In our test on 51 measured crystals, with r²SCAN's elastic constants, Slack's was typically off by a factor of 2.6, either way. The ground state's own program gives the stresses. Our own scripts fit the elastic constants to them, and apply the published formulas."}, "values": {"longitudinal_sound_speed_of_a_polycrystal_in_km/s": 8.92, "shear_sound_speed_of_a_polycrystal_in_km/s": 5.65, "Debye_mean_of_the_sound_speeds_in_km/s": 6.21, "highest_sound_speed_in_any_direction_in_km/s": 9.68, "lowest_sound_speed_in_any_direction_in_km/s": 5.36, "acoustic_impedance_of_a_polycrystal_in_MRayl": 41.1, "Debye_temperature_from_the_elastic_constants_in_K": 789, "least_lattice_thermal_conductivity_at_300_K_by_Cahill's_model_in_W/(m_K)": 1.46, "lattice_thermal_conductivity_at_300_K_by_Slack's_formula_in_W/(m_K)": null}, "structure": {"cell": {"a": 4.576, "c": 6.382}, "sites": [["V", "3c", 0.5, 0, 0], ["Si", "6i", 0.1627, 0.3254, 0]], "relaxed_in": "rVV10", "starting_structure": "a measured one from the Crystallography Open Database"}, "notes_on_the_results": {"notes": ["Sound, from the elastic constants by VASP's rVV10: in a polycrystal 8.92 km/s lengthwise and 5.65 in shear, from a bulk modulus of 171 GPa, a shear modulus of 147 GPa and a density of 4.61 g/cm³. Its acoustic impedance is 41.1 MRayl.", "The three waves' speeds in km/s are 8.85, 5.79 and 5.36 along a; 9.68, 5.36 and 5.36 along c. Over all directions they range from 5.36 to 9.68.", "Debye temperature: 789 K, from a mean speed of 6.21 km/s, which is over the single crystal's directions and weights the slowest waves most.", "Cahill's model gives 1.46 W/(m K) at 300 K for the conductivity that its lattice would have as a glass, which is roughly the least that it could have.", "In rVV10 it is a metal, whose electrons carry and scatter heat, so Slack's estimate is left out."]}, "run_times": {"this_calculation": ["The learned potential PET-OMat, finite-difference Hessian to precondition DFT's relaxation, 4 runs (9 atoms): 10 to 12 s each on 4 vCPUs (AMD EPYC), summing to 45 s.", "VASP, rVV10 relaxation in a fixed cell for the elastic constants, 4 runs (9 atoms, 1,521 k-points): from 89 s (2 steps) to 11 min (3 steps) on 16 vCPUs, summing to 24 min.", "Together these used 6.4 vCPU-hours."]}}